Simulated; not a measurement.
{"formula": "Na2NpSbTe4", "space_group": "P2/m", "property": "Mössbauer parameters", "of": {"nucleus": "121Sb"}, "method": {"name": "r²SCAN+rVV10", "program": "dft", "known_error": "In our tests its isomer shifts missed 16 measured ones by 0.5 mm/s on average, and its quadrupole couplings missed 83 measured ones of various elements, three of them Sb's, by 10% in the median."}, "notes": ["The parameters are for atoms at rest. Velocities are for the γ ray of 37.13 keV. The coupling is eQVzz, for the ground level's tabulated quadrupole moment Q of −543 mb (Stone, IAEA, INDC(NDS)-0833, 2021).", "The hyperfine field rests on the calculated magnetic order, leaves out its orbital and dipolar parts, and isn't given as a value. At Sb in Pd₂MnSb it was 15% too large (Phys. Rev. C 13, OSTI 7362589).", "The isomer shift is against InSb, from the density at the nucleus by a straight line that is fitted to the measured shifts of 16 sites. In our tests that line put InSb itself at +0.47 mm/s, and not at zero. How well it ranks similar crystals hasn't been tested.", "Spin–orbit coupling is left out, which can move the gradients at and beside Np, Sb and Te. In our tests it moved some heavy elements' by next to nothing, and Bi's in Bi₂Se₃ by over half.", "The gradients are those of the magnetic state, whose order, uneven filling of the orbitals or slight distortion can give a site a gradient or an asymmetry that the structure's symmetry forbids.", "The remaining notes are on the crystal's structure and ground state.", "A partly filled 5f shell has several states in r²SCAN, and a calculation can end in one that is up to 0.1 eV per atom above the lowest, with another gap and another ranking of the magnetic orders.", "The ground state's moments on neptunium are the spins alone, without the orbital moments that spin–orbit coupling brings. The real moments on neptunium, and their order, may be quite different, or they may vanish.", "The ground state's two gaps alone don't show whether spin–orbit coupling has inverted the bands.", "With moments on an open 5f shell, the gap in r²SCAN+rVV10 was typically one to two thirds of HSE06's in our tests, both without spin–orbit coupling, which may narrow them.", "With spin–orbit coupling a gap in r²SCAN+rVV10 is usually too narrow, unless the bands are inverted, so it needn't be nearer the real one than the gap without.", "r²SCAN+rVV10 can choose the wrong magnetic order, or give one to a crystal that really has none."], "caution": "The crystal's structure or ground state is in some doubt; see the notes after the results.", "values": {"sites": {"Sb": {"isomer_shift_mm_per_s": -7.16, "quadrupole_coupling_mm_per_s": -1.66, "Vzz_1e21_V_per_m2": 3.8, "asymmetry": 0.61, "Vzz_axis": "along a", "contact_hyperfine_field_T": null}}}, "structure": {"cell": {"a": 7.738, "b": 4.447, "c": 7.862, "beta": 109.04}, "sites": [["Na", "1a", 0, 0, 0], ["Na", "1e", 0.5, 0.5, 0], ["Np", "1f", 0, 0.5, 0.5], ["Sb", "1g", 0.5, 0, 0.5], ["Te", "2m", 0.253, 0, 0.7404], ["Te", "2n", 0.2603, 0.5, 0.2636]], "relaxed_in": "r²SCAN+rVV10", "starting_structure": "a calculated one from the Alexandria database"}, "ground_state": {"method": "r²SCAN+rVV10", "program": "dft", "energy_above_hull_meV_per_atom": 9, "magnetic_order": "antiferromagnetic", "kind_of_order_is_decided_in_this_method": false}, "notes_on_the_results": {"notes": ["At Sb the calculation gives a contact hyperfine field of zero.", "By Löwdin's projections, Sb's valence shell holds 1.96 s and 2.57 p electrons, of which the p orbital along the axis of Vzz holds 0.83 electrons, and the two across it 0.87 each on average. These counts move charge from anions to cations, so they compare only between sites with like neighbours, and to about 0.03 electron. In our tests an imbalance of under 0.2 electron followed the gradient poorly. In a few test crystals an s electron was worth about −19 mm/s of shift, and a p electron +1.", "The remaining notes are on the crystal's structure and ground state.", "Its orders lie further apart than couplings of spins could put them, mostly by their fillings of the 5f orbitals, so the order is in doubt."]}, "run_times": {"this_property": ["r²SCAN+rVV10 single point with electric field gradients (16 atoms, 72 k-points, spin-polarised): 3.1 min on 16 vCPUs (Intel Xeon).", "r²SCAN+rVV10 single point (16 atoms, 72 k-points, spin-polarised): 3.2 min on 16 vCPUs (Intel Xeon).", "Together these used 1.7 vCPU-hours."]}}